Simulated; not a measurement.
{"formula": "Sc3Fe4Ge2Si2", "space_group": "Immm", "property": "electric field gradients and quadrupole couplings", "method": {"name": "r²SCAN", "program": "dft", "known_error": "In our tests on 74 crystals, none a known magnet or with a U, 83 quadrupole couplings lay typically 10% from the measured ones, but small ones can be far off, and in four salts with nearly degenerate d orbitals Fe's Mössbauer splittings were mostly 1.6 to 3 times too large."}, "notes": ["The gradients are for atoms at rest. Vzz is the tensor's principal value of largest size. A coupling is the size of eQVzz/h, for the isotope's tabulated quadrupole moment Q (Stone, IAEA, INDC(NDS)-0833, 2021). A site's number counts its element's sites in the structure's order.", "The gradients are those of the magnetic state, whose order, uneven filling of the orbitals or slight distortion can give a site a gradient or an asymmetry that the structure's symmetry forbids. Where it makes a site's atoms differ, the largest is given. An NQR line leaves out the hyperfine field of that order, which would split it.", "The remaining notes are on the crystal's structure and ground state.", "r²SCAN puts the magnetic metals Cr, Fe and Co too low in energy beside many of their compounds, so one that has been made can seem unstable, most of all where that element is among its competing phases.", "r²SCAN can give a metal moments that are too large, or that the real one lacks, and can choose the wrong order."], "caution": "Some of these results are doubtful; see the notes after them.", "values": {"sites": {"Sc1": {"Vzz_1e21_V_per_m2": 0.56, "asymmetry": 0.78, "Vzz_axis": "at 61° to its shortest bond (to Ge)", "isotope": "45Sc", "quadrupole_coupling_size_MHz": 2.99, "highest_NQR_line_MHz": 0.6}, "Sc2": {"Vzz_1e21_V_per_m2": -2.09, "asymmetry": 0.52, "Vzz_axis": "along c", "isotope": "45Sc", "quadrupole_coupling_size_MHz": 11.1, "highest_NQR_line_MHz": 2.32}, "Fe": {"Vzz_1e21_V_per_m2": -5.08, "asymmetry": 0.23}, "Ge": {"Vzz_1e21_V_per_m2": 9.7, "asymmetry": 0.25, "isotope": "73Ge", "quadrupole_coupling_size_MHz": 46.0, "highest_NQR_line_MHz": 7.62}, "Si": {"Vzz_1e21_V_per_m2": -2.54, "asymmetry": 0.51}}}, "structure": {"cell": {"a": 3.96, "b": 6.625, "c": 12.831}, "sites": [["Sc", "2a", 0, 0, 0], ["Sc", "4j", 0.5, 0, 0.3749], ["Fe", "8l", 0, 0.3176, 0.3193], ["Ge", "4h", 0, 0.1977, 0.5], ["Si", "4i", 0, 0, 0.2245]], "relaxed_in": "r²SCAN", "starting_structure": "a calculated one from the Open Quantum Materials Database"}, "ground_state": {"method": "r²SCAN", "program": "dft", "energy_above_hull_meV_per_atom": 23, "magnetic_order": "antiferromagnetic"}, "notes_on_the_results": {"notes": ["At Fe, Ge and Si, a coarser mesh of k-points may change the gradient by up to a quarter, or by 0.04 × 10²¹ V/m² where it is small.", "The remaining notes are on the crystal's structure and ground state.", "In its magnetic order, a distortion shifts atoms by up to 0.02 Å, which is averaged out in the structure that is given."]}, "run_times": {"this_property": ["r²SCAN single point with electric field gradients, 2 runs (22 atoms, spin-polarised): 61 s (256 k-points) and 2.0 min (576 k-points) on 16 vCPUs (AMD EPYC)."]}}